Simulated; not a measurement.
{"formula": "Cu2GaBSe4", "space_group": "I-4", "property": "Seebeck coefficient against doping and temperature", "of": {"carriers": "holes"}, "method": {"name": "Boltzmann equation at a constant relaxation time, on r²SCAN's bands with spin–orbit coupling", "program": "The DFT code and BoltzTraP2 26.3.1"}, "notes": ["BoltzTraP2 interpolated the bands from 267 k-points that symmetry leaves distinct, and misses further points near the edges by about 2 meV.", "Each mass is that of one parabolic band with as many holes and the same conductivity or Seebeck coefficient.", "The values without an axis are for grains of all orientations side by side.", "While one sign of carrier conducts, the coefficient depends on how the relaxation time changes with energy, and not on its length. The second set of values has scattering in proportion to the density of states, which in doped crystals missed measurements by more, nearly always falling short, and sometimes had the wrong sign.", "Doping only moves the Fermi level in the static crystal's bands, which is crude at 10²¹ per cm³. Phonon drag and polarons are left out, and whether the crystal can be so doped or so heated isn't calculated.", "The remaining notes are on the crystal's structure and ground state.", "r²SCAN puts Cu's and Ag's filled d levels too high, so such a compound's gap is typically 0.6 to 1.1 eV too narrow, and can close."], "caution": "Some of these results are doubtful; see the notes after them.", "values": {"net_doping_per_cm3": [1e+18, 1e+19, 1e+20, 1e+21], "seebeck_coefficient_microvolt_per_K": {"300 K": [512, 321, 166, 71], "600 K": [661, 464, 278, 130], "900 K": [734, 539, 345, 170]}, "seebeck_coefficient_with_scattering_by_density_of_states_microvolt_per_K": {"300 K": [404, 214, 74, 12], "600 K": [536, 340, 160, 39], "900 K": [542, 421, 231, 77]}, "seebeck_coefficient_by_axis_microvolt_per_K": {"a": {"300 K": [524, 331, 168, 72], "600 K": [664, 467, 279, 132], "900 K": [737, 542, 347, 173]}, "c": {"300 K": [494, 305, 162, 71], "600 K": [656, 459, 275, 127], "900 K": [730, 535, 341, 166]}}, "conductivity_over_relaxation_time_1e18_per_ohm_m_s": {"300 K": [0.038, 0.37, 3.4, 28], "600 K": [0.031, 0.31, 3.0, 24], "900 K": [0.025, 0.25, 2.4, 21]}, "conductivity_over_relaxation_time_by_axis_1e18_per_ohm_m_s": {"a": {"300 K": [0.034, 0.34, 3.3, 26], "600 K": [0.029, 0.29, 2.8, 23], "900 K": [0.024, 0.24, 2.3, 20]}, "c": {"300 K": [0.045, 0.43, 3.7, 30], "600 K": [0.034, 0.34, 3.2, 26], "900 K": [0.026, 0.26, 2.6, 22]}}, "undoped_seebeck_coefficient_microvolt_per_K": {"900 K": -492}, "undoped_seebeck_coefficient_with_scattering_by_density_of_states_microvolt_per_K": {"900 K": -678}, "undoped_seebeck_coefficient_by_axis_microvolt_per_K": {"a": {"900 K": -506}, "c": {"900 K": -466}}, "undoped_conductivity_over_relaxation_time_1e18_per_ohm_m_s": {"900 K": 0.0026}, "undoped_conductivity_over_relaxation_time_by_axis_1e18_per_ohm_m_s": {"a": {"900 K": 0.0026}, "c": {"900 K": 0.0026}}, "undoped_carriers_of_each_sign_per_cm3": {"900 K": 1.8e+16}, "fermi_level_below_the_valence_band_top_eV": {"300 K": [-0.08, -0.02, 0.06, 0.2], "600 K": [-0.24, -0.12, 0.01, 0.17], "900 K": [-0.44, -0.26, -0.08, 0.13]}, "conductivity_mass_in_electron_masses": {"300 K": [0.75, 0.76, 0.82, 1.0], "600 K": [0.92, 0.92, 0.95, 1.2], "900 K": [1.1, 1.1, 1.2, 1.4]}, "seebeck_mass_in_electron_masses": {"300 K": [1.2, 1.2, 1.5, 2.5], "600 K": [1.8, 1.8, 2.0, 2.5], "900 K": [2.2, 2.2, 2.3, 2.5]}, "highest_power_factor_over_relaxation_time_1e10_W_per_m_K2_s": {"300 K": 14, "600 K": 41, "900 K": 60}, "doping_at_that_power_factor_per_cm3": {"300 K": 1e+21, "600 K": 1e+21, "900 K": 1e+21}, "seebeck_coefficient_at_that_power_factor_microvolt_per_K": {"300 K": 71, "600 K": 130, "900 K": 170}, "with_a_coefficient_of_at_least_100_microvolt_per_K": {"highest_power_factor_over_relaxation_time_1e10_W_per_m_K2_s": {"300 K": 13}, "doping_at_that_power_factor_per_cm3": {"300 K": 4e+20}, "seebeck_coefficient_at_that_power_factor_microvolt_per_K": {"300 K": 101}}, "gap_of_these_bands_eV": 1.26}, "structure": {"cell": {"a": 5.434, "c": 10.452}, "sites": [["Cu", "2a", 0, 0, 0], ["Cu", "2c", 0, 0.5, 0.25], ["Ga", "2b", 0, 0, 0.5], ["B", "2d", 0, 0.5, 0.75], ["Se", "8g", 0.2204, 0.2728, 0.8635]], "relaxed_in": "r²SCAN", "starting_structure": "a calculated one, made by putting other elements into a structure from the Materials Project or the Crystallography Open Database and relaxing it with the learned potential PET-OMat"}, "ground_state": {"method": "r²SCAN", "program": "dft", "energy_above_hull_meV_per_atom": 36, "magnetic_order": "none"}, "notes_on_the_results": {"notes": ["The bands have a gap of 1.26 eV, against a gap of 1.29 eV without spin–orbit coupling.", "Within 0.3 eV of their top, the valence bands have maxima at Γ (one valley), at Γ (one valley, 0.10 eV lower), at Γ (one valley, 0.23 eV lower), at a point near k = (0.55, 0, 0) (4 valleys, in one spin–orbit branch, 0.25 eV lower) and further off at other points. Here k is in the reciprocal axes of the conventional cell. Valleys with a barrier of under 15 meV between them count as one. Where the coupling parts the spins, a valley that is named for a point may lie beside it.", "At 900 K and light doping, the undoped crystal's own electrons and holes shrink the second set's values, which then hang on the gap.", "The undoped values hang on the gap, and the coefficient above all on the assumption that electrons and holes have the same relaxation time. At 900 K they hold only for a perfect crystal, since a real one's defects can outnumber so few carriers. At 300 and 600 K the gap is too wide for the sums to give them.", "The highest power factor is sought among the dopings of 10¹⁷ to 10²¹ per cm³ that give the coefficient the carriers' own sign, and leave the Fermi level within 0.5 eV of the gap. At 300, 600 and 900 K it is still rising at one of those limits. At 300 K its coefficient is under 100 μV/K in size, so the carriers' own conduction of heat would leave a poor thermoelectric."], "on_the_method": {"known_error": "In our only tests with gaps over 1 eV in r²SCAN, on three oxides and TiCoSb, whose gaps reach 2.2 eV, it fell short of all 14 measured coefficients, typically by a third."}}, "run_times": {"this_property": ["r²SCAN+SOC single point with band energies, 4 runs (8 atoms, 75 k-points): from 15 s (bands at 15 k-points) to 36 s (bands at 131 k-points) on 16 vCPUs (AMD EPYC), summing to 1.7 min.", "BoltzTraP2, band interpolation and Boltzmann transport (8 atoms, 12 bands, 267 irreducible k-points): 23 s on 4 vCPUs (AMD EPYC).", "BoltzTraP2, band interpolation and search for valleys (8 atoms, 12 bands, 267 irreducible k-points): 17 s on 4 vCPUs (AMD EPYC).", "Together these used 29 vCPU-minutes."]}}